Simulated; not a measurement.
{"material": "amorphous SiO₂/largely crystalline HfO₂ with an oxide layer of 75% Ta and 25% P", "family": "dipole layers between amorphous silica and largely crystalline hafnia", "design": {"dopant": "Ta", "codopant": "P", "share": 25}, "added_cations_1e14_per_cm2": {"P": 1.81, "Ta": 5.44}, "method": "Learned potentials made this structure. NEP89 quenched the two films, and PET-MAD relaxed them, and then, with every mass set to 25 u, melted the middle of the stack at 5000 K, held it at 3200 K for 4.5 ps, cooled it to 1400 K in 9 ps and then to 100 K, and relaxed it. r²SCAN at 500 eV (PAW, Γ point, dipole correction) then relaxed it for up to 12 steps, towards 0.12 eV/Å. Atoms tagged 0 stayed where the potentials put them, and those tagged 2 moved as one body. The undoped stacks' and crystalline oxides' values were calculated beforehand in the DFT code, with the same PAW files. A threshold shift is the vacuum step of a blank, which is the same stack with a layer of HfO₂, less this stack's. In trials with P alone, no chain of bonds joined the silica to the hafnia in 3 of 16 cells. The shift of such a cell is that of two separate faces with the oxide between them, and not of a bonded gate stack.", "check_against_measurements": "This method missed its check: for six elements, differences between mean shifts were 0.32 V off, where 0.25 was allowed and predicting no change gives 0.44. That supports a large change's direction, and not its size. The other quantities are unchecked.", "limits": "There is no silicon channel, gate metal or fixed charge, and the layer was put at the interface by hand. The potentials have no explicit long-range electrostatics. PET-MAD's energies favour large dipoles more than r²SCAN's do, so it probably exaggerates differences between layers. The slab's free faces can set its gap. The melt's height is fixed by an assumed volume for each oxide, which the added thickness mostly repeats.", "note": "This is one small glass. Its step scatters from glass to glass by 0.6 to 1.2 V, depending on the layer, so only the mean of many is a prediction. A state's shares are as the DFT code divides it among the atoms, and another division would give other shares.", "zero_of_the_shifts": "The blank only adds HfO₂ to HfO₂, which should shift nothing, yet its vacuum step lies 0.26 ± 0.05 V from that of the stack with no layer, for an unknown cause. So the zero of these shifts is unsure by about that much, and those from the blank were mostly more negative than the measured ones. This layer's mean shift is negative from the blank and positive from the stack with no layer, so the calculation doesn't show which way it moves a threshold.", "threshold_shift_of_all_cells_V": {"mean": -0.209, "standard_error": 0.077, "cells": 125, "mean_from_the_stack_with_no_layer": 0.042}, "r2SCAN": {"vacuum_step_hafnia_less_silica_eV": -1.814, "slab_gap_eV": 4.011, "highest_filled_state_shares": {"O": 0.95, "Si": 0.0, "Hf": 0.05, "Ta": 0.01, "P": 0.0}, "lowest_empty_state_shares": {"O": 0.34, "Si": 0.01, "Hf": 0.03, "Ta": 0.61, "P": 0.01}, "threshold_shift_V": -0.189, "largest_force_left_eV_per_angstrom": 0.112, "dopants": {"P": {"effective_coordination_number": 3.99, "oxygen_bond_angstrom": 1.534, "share_of_its_oxygens_on_Si": 0.25, "share_of_its_oxygens_on_Hf": 0.25}, "Ta": {"effective_coordination_number": 5.04, "oxygen_bond_angstrom": 1.945, "share_of_its_oxygens_on_Si": 0.29, "share_of_its_oxygens_on_Hf": 0.46}}, "Si_O_Si_bridges": 43, "oxygens_on_one_Si": 10, "O_O_bonds": 0}, "structure_from_the_learned_potentials": {"cell_angstrom": [10.5, 10.5, 31.0], "elements": "O O Si O Si Si Si O O O O Si O O O O O O O Si O Si O Si O Si Si O O Si O Si O O O O O Si O O Si O Si Si O O Si O O O O Si Si O O O Si O Si O O O O O O O O Si O Si Si O Hf O O Hf O Hf O O Hf O Hf O O O O O Hf Hf O O Hf O O O O Hf O O Hf O O O O O O O Hf Hf O O O O Hf O Hf O Hf Hf O O Hf Hf Hf O O Hf O O Hf O Hf O O O O Hf O Hf O O O O O O Ta O O Ta O O Ta Ta O P P O Ta Ta O O O O O O O O O O O O", "tags": "0111000110110110100101010110110110111100010001011111101100011000100111012211111112222121122112112121121111221221212222211222112122222111221121211111111111111111111111111111", "positions_angstrom": [[1.367, 3.552, 9.466], [1.814, 4.722, 11.948], [6.841, 4.961, 10.041], [5.265, 3.787, 12.1], [2.68, 0.043, 7.67], [1.785, 3.06, 7.969], [7.221, 2.867, 6.354], [7.931, 6.753, 15.837], [8.195, 0.696, 11.313], [1.906, 1.447, 7.902], [6.71, 8.082, 13.772], [7.839, 8.079, 14.941], [5.672, 4.278, 9.058], [1.187, 8.881, 14.649], [4.879, 5.717, 13.9], [3.459, 10.0, 9.016], [4.366, 1.76, 13.163], [0.466, 3.497, 7.044], [2.461, 7.602, 8.996], [0.984, 1.103, 12.79], [6.526, 1.433, 5.953], [0.273, 7.966, 13.694], [8.234, 2.994, 7.706], [6.791, 0.142, 10.734], [9.153, 5.465, 6.977], [5.799, 5.208, 12.654], [8.466, 1.018, 12.879], [6.089, 9.77, 7.187], [5.704, 1.4, 10.815], [6.146, 9.549, 13.316], [8.081, 5.749, 9.295], [1.485, 9.162, 11.137], [0.826, 2.457, 11.909], [5.876, 3.805, 6.567], [1.968, 1.14, 14.065], [0.54, 8.333, 12.153], [6.069, 5.927, 11.166], [1.851, 3.359, 11.016], [10.291, 7.312, 8.29], [7.688, 7.738, 7.765], [4.943, 3.433, 7.878], [9.997, 0.622, 13.255], [8.811, 6.591, 8.097], [9.366, 3.856, 6.824], [3.839, 0.305, 6.523], [3.073, 8.598, 11.065], [5.399, 0.698, 6.919], [3.311, 2.65, 10.893], [9.744, 4.739, 12.45], [7.292, 4.996, 13.275], [0.754, 6.437, 13.792], [0.69, 4.965, 13.126], [8.296, 4.035, 12.437], [5.242, 8.067, 8.977], [7.71, 3.881, 10.921], [2.888, 5.04, 15.974], [3.756, 8.474, 9.548], [8.5, 3.417, 5.435], [6.584, 8.789, 8.354], [6.071, 9.53, 11.692], [0.25, 6.195, 16.866], [1.533, 9.385, 7.374], [3.312, 3.668, 7.667], [7.314, 9.8, 9.403], [7.326, 0.17, 13.672], [0.505, 9.265, 9.767], [5.182, 1.82, 8.11], [1.426, 9.717, 15.985], [8.318, 2.594, 13.16], [4.697, 2.351, 11.698], [1.046, 8.33, 8.553], [1.673, 0.13, 11.719], [8.488, 9.591, 24.031], [4.99, 0.526, 25.558], [6.395, 4.943, 16.212], [3.528, 8.079, 17.837], [1.469, 9.242, 21.95], [8.393, 5.314, 20.188], [10.236, 4.124, 20.041], [5.101, 1.426, 21.219], [10.347, 2.733, 21.448], [10.236, 5.458, 23.749], [1.484, 4.339, 24.035], [3.238, 0.203, 23.746], [3.237, 5.45, 23.74], [10.167, 9.106, 19.781], [10.238, 0.208, 23.738], [3.745, 6.292, 20.757], [1.549, 5.369, 20.114], [6.738, 6.926, 25.131], [1.486, 0.525, 25.559], [4.655, 6.403, 18.009], [5.051, 10.414, 19.768], [1.484, 2.967, 25.509], [1.503, 8.739, 17.3], [10.395, 2.567, 16.678], [4.983, 2.968, 25.513], [5.019, 5.172, 19.654], [3.236, 2.924, 23.553], [8.542, 9.373, 21.859], [6.697, 2.768, 21.453], [8.485, 5.778, 25.565], [3.521, 9.072, 19.692], [6.793, 3.925, 19.873], [1.561, 4.079, 21.923], [1.379, 6.745, 21.572], [10.237, 8.181, 23.552], [6.737, 8.18, 23.548], [6.884, 8.006, 21.488], [10.238, 6.928, 25.137], [4.988, 5.777, 25.554], [4.986, 9.059, 21.815], [10.238, 2.932, 23.551], [8.412, 4.053, 21.914], [3.238, 6.923, 25.128], [3.238, 8.176, 23.544], [10.239, 1.675, 25.133], [6.739, 0.207, 23.741], [6.738, 1.673, 25.136], [3.211, 2.613, 21.419], [8.338, 1.106, 16.478], [8.489, 0.525, 25.559], [1.487, 9.59, 24.03], [3.238, 1.673, 25.137], [10.29, 8.002, 21.459], [6.496, 6.412, 20.342], [8.487, 8.22, 25.504], [3.081, 8.059, 21.434], [4.987, 8.218, 25.502], [8.49, 2.967, 25.506], [4.987, 4.335, 24.034], [6.738, 5.454, 23.743], [8.488, 4.342, 24.036], [3.143, 3.933, 19.887], [5.019, 3.966, 21.86], [8.583, 6.799, 21.632], [1.49, 8.218, 25.503], [4.989, 9.589, 24.03], [1.482, 1.648, 21.193], [8.574, 10.424, 19.887], [1.49, 5.777, 25.56], [8.572, 1.563, 21.067], [6.732, 2.928, 23.556], [3.659, 1.42, 19.035], [9.259, 8.223, 14.194], [2.041, 6.926, 18.844], [6.567, 0.156, 16.919], [4.769, 9.902, 14.066], [7.244, 9.22, 15.931], [0.046, 7.676, 18.142], [8.012, 5.603, 18.089], [6.858, 0.82, 18.737], [3.271, 2.901, 17.912], [4.509, 5.806, 15.84], [6.85, 9.286, 19.976], [9.76, 1.231, 17.013], [7.81, 5.399, 16.586], [1.591, 3.98, 17.918], [0.525, 4.418, 16.33], [3.797, 0.956, 14.782], [0.172, 0.212, 16.266], [3.244, 2.308, 16.154], [5.495, 1.196, 15.89], [9.155, 8.546, 17.509], [2.938, 10.215, 16.044], [10.12, 6.538, 19.681], [5.131, 9.617, 17.785], [4.797, 3.868, 17.974], [0.839, 4.062, 14.494], [9.755, 0.981, 18.515], [4.011, 7.57, 15.897], [8.961, 4.515, 16.069]]}, "structure_after_r2SCAN": {"cell_angstrom": [10.5, 10.5, 31.0], "elements": "O O Si O Si Si Si O O O O Si O O O O O O O Si O Si O Si O Si Si O O Si O Si O O O O O Si O O Si O Si Si O O Si O O O O Si Si O O O Si O Si O O O O O O O O Si O Si Si O Hf O O Hf O Hf O O Hf O Hf O O O O O Hf Hf O O Hf O O O O Hf O O Hf O O O O O O O Hf Hf O O O O Hf O Hf O Hf Hf O O Hf Hf Hf O O Hf O O Hf O Hf O O O O Hf O Hf O O O O O O Ta O O Ta O O Ta Ta O P P O Ta Ta O O O O O O O O O O O O", "tags": "0111000110110110100101010110110110111100010001011111101100011000100111012211111112222121122112112121121111221221212222211222112122222111221121211111111111111111111111111111", "positions_angstrom": [[1.367, 3.552, 9.466], [1.978, 4.696, 11.845], [6.88, 4.902, 10.029], [5.454, 3.579, 12.182], [2.68, 0.043, 7.67], [1.785, 3.06, 7.969], [7.221, 2.867, 6.354], [8.386, 6.592, 15.757], [8.324, 0.592, 11.315], [1.906, 1.447, 7.902], [6.978, 7.916, 13.747], [8.133, 7.915, 14.889], [5.672, 4.278, 9.058], [1.534, 8.668, 14.455], [5.067, 5.451, 13.962], [3.459, 10.0, 9.016], [4.417, 1.51, 13.028], [0.466, 3.497, 7.044], [2.461, 7.602, 8.996], [1.158, 1.013, 12.808], [6.526, 1.433, 5.953], [0.483, 7.807, 13.596], [8.234, 2.994, 7.706], [6.896, 0.08, 10.758], [9.153, 5.465, 6.977], [5.952, 5.034, 12.676], [8.627, 0.926, 12.869], [6.089, 9.77, 7.187], [5.815, 1.31, 10.763], [6.394, 9.384, 13.321], [8.081, 5.749, 9.295], [1.536, 9.091, 11.095], [1.085, 2.39, 11.95], [5.876, 3.805, 6.567], [2.129, 0.88, 14.09], [0.644, 8.146, 12.042], [6.094, 5.79, 11.199], [1.997, 3.315, 10.962], [10.291, 7.312, 8.29], [7.688, 7.738, 7.765], [4.943, 3.433, 7.878], [10.157, 0.579, 13.255], [8.811, 6.591, 8.097], [9.366, 3.856, 6.824], [3.839, 0.305, 6.523], [3.14, 8.555, 11.064], [5.399, 0.698, 6.919], [3.472, 2.645, 10.78], [9.913, 4.562, 12.313], [7.489, 4.915, 13.199], [0.828, 6.253, 13.745], [0.841, 4.812, 13.019], [8.438, 3.922, 12.341], [5.242, 8.067, 8.977], [7.796, 3.802, 10.841], [3.0, 4.813, 15.902], [3.756, 8.474, 9.548], [8.5, 3.417, 5.435], [6.584, 8.789, 8.354], [6.225, 9.441, 11.718], [0.554, 5.963, 16.789], [1.533, 9.385, 7.374], [3.312, 3.668, 7.667], [7.314, 9.8, 9.403], [7.532, 0.036, 13.692], [0.505, 9.265, 9.767], [5.182, 1.82, 8.11], [1.692, 9.507, 15.8], [8.42, 2.499, 13.098], [4.8, 2.236, 11.637], [1.046, 8.33, 8.553], [1.748, 0.038, 11.692], [8.935, 9.113, 23.784], [5.437, 0.048, 25.311], [6.772, 4.81, 16.081], [3.8, 7.926, 17.65], [1.907, 8.824, 21.741], [8.799, 4.921, 19.978], [10.631, 3.765, 19.859], [5.539, 1.008, 21.054], [10.753, 2.284, 21.187], [10.683, 4.981, 23.502], [1.931, 3.862, 23.788], [3.685, -0.275, 23.499], [3.684, 4.972, 23.493], [10.824, 8.8, 19.673], [10.685, -0.27, 23.491], [4.187, 5.937, 20.551], [1.931, 4.986, 19.928], [7.185, 6.448, 24.884], [1.933, 0.047, 25.312], [4.966, 6.249, 17.904], [5.52, 10.05, 19.61], [1.931, 2.489, 25.262], [1.728, 8.468, 17.077], [10.804, 2.339, 16.498], [5.43, 2.49, 25.266], [5.431, 4.866, 19.438], [3.683, 2.446, 23.306], [8.996, 8.927, 21.584], [7.16, 2.337, 21.172], [8.932, 5.301, 25.318], [3.914, 8.833, 19.52], [7.181, 3.547, 19.606], [1.996, 3.658, 21.665], [1.816, 6.316, 21.42], [10.684, 7.704, 23.305], [7.184, 7.702, 23.301], [7.321, 7.62, 21.248], [10.685, 6.451, 24.89], [5.434, 5.299, 25.307], [5.434, 8.639, 21.584], [10.685, 2.454, 23.304], [8.817, 3.606, 21.669], [3.685, 6.446, 24.881], [3.684, 7.698, 23.297], [10.686, 1.197, 24.886], [7.186, -0.271, 23.494], [7.185, 1.195, 24.889], [3.661, 2.209, 21.132], [8.646, 1.001, 16.32], [8.936, 0.047, 25.312], [1.934, 9.112, 23.783], [3.685, 1.195, 24.89], [10.737, 7.565, 21.264], [6.92, 6.045, 20.116], [8.934, 7.742, 25.258], [3.499, 7.682, 21.183], [5.434, 7.74, 25.255], [8.936, 2.489, 25.26], [5.434, 3.858, 23.787], [7.185, 4.977, 23.496], [8.935, 3.864, 23.79], [3.592, 3.643, 19.678], [5.463, 3.55, 21.602], [8.994, 6.369, 21.428], [1.937, 7.741, 25.256], [5.436, 9.112, 23.783], [1.913, 1.26, 20.91], [9.078, 9.917, 19.554], [1.936, 5.3, 25.313], [9.013, 1.122, 20.779], [7.179, 2.45, 23.309], [4.09, 1.254, 18.92], [9.528, 8.198, 14.151], [2.359, 6.779, 18.762], [6.86, 0.038, 16.752], [5.037, 9.696, 14.119], [7.619, 9.036, 15.927], [0.364, 7.449, 18.062], [8.452, 5.331, 17.922], [7.206, 0.555, 18.568], [3.562, 2.673, 17.771], [4.729, 5.479, 15.896], [7.269, 8.928, 19.741], [10.086, 1.043, 16.817], [8.208, 5.186, 16.413], [1.904, 3.746, 17.872], [0.937, 4.228, 16.173], [4.021, 0.751, 14.708], [0.39, -0.061, 16.062], [3.39, 2.108, 16.018], [5.698, 1.114, 15.814], [9.354, 8.449, 17.81], [3.205, 9.988, 16.006], [10.53, 6.192, 19.517], [5.448, 9.425, 17.572], [4.998, 3.812, 17.554], [1.108, 3.855, 14.317], [10.134, 0.734, 18.311], [4.251, 7.249, 15.783], [9.325, 4.306, 15.836]]}, "run_times": ["melt and quench of 2 cells with the learned potential PET-MAD, 64 runs (172 atoms): 3,131 to 8,071 s each on 4 vCPUs (AMD EPYC).", "r²SCAN relaxation, 128 runs (172 atoms): 114 to 1,486 s each on 16 vCPUs (AMD EPYC, Intel Xeon).", "HSE06 single point, 4 runs (172 atoms): 612 to 1,026 s each on 16 vCPUs (AMD EPYC, Intel Xeon)."]}